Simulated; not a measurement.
{"formula": "CdCr2S4", "space_group": "Fd-3m", "property": "the electronic and static permittivities, Born charges and optical vibrations at Γ", "method": {"name": "the dielectric response, starting from the crystal as relaxed in r²SCAN0", "program": "our DFT code", "run_in": "PBEsol+U", "as_run": ["Perturbation theory here doesn't take r²SCAN0 with spin, so the crystal was relaxed again in PBEsol+U, with a U of 2.8 eV on Cr. Its cell is then 1.3% smaller, and its gap on the k-mesh is 1.04 eV."], "in_general": "Perturbation theory gives the electronic permittivity and Born charges, without dispersion corrections. Where it can't take the ground state's functional, the crystal is relaxed in another. Harmonic vibrations give the ions' part. Against measurements, r²SCAN's electronic permittivity was typically 5% off (HSE06's 2%), at worst 31% high or 66% low, and the top frequency 3%. Across 120 crystals, r²SCAN's static permittivity was typically 4% off below 20, and 21% above. Our DFT code gives the electrons' response and force constants. A repeat uses VASP. Our own scripts take slopes where VASP gives only forces or Berry phases, impose symmetry and sum rules, find the modes, and apply Gonze and Lee's formulas.", "caveats": ["In our tests on other crystals, without a U, PBEsol's electronic permittivity was typically 10% above measurement, and more at narrow gaps."]}, "notes": ["Our DFT code calculated the response to a field and the vibrations at Γ by perturbation theory in PBEsol+U, for the relaxed crystal, in its magnetic order."], "structure": {"origin_choice": 2, "cell": {"a": 10.272}, "sites": [["Cd", "8a", 0.125, 0.125, 0.125], ["Cr", "16d", 0.5, 0.5, 0.5], ["S", "32e", 0.2649, 0.2649, 0.2649]], "relaxed_in": "r²SCAN0", "starting_structure": "a measured one from the Crystallography Open Database"}, "values": {"electronic_permittivity": 9.35, "static_permittivity": 11.6, "refractive_index": 3.058, "birefringence": 0, "lowest_optical_vibration_at_Γ_in_cm⁻¹": 95, "highest_vibration_at_Γ_without_the_longitudinal_shift_in_cm⁻¹": 374, "highest_vibration_at_Γ_with_the_longitudinal_shift_in_cm⁻¹": 380}, "notes_on_the_results": {"notes": ["Perturbation theory here doesn't take r²SCAN0 with spin, so the crystal was relaxed again in PBEsol+U, with a U of 2.8 eV on Cr. Its cell is then 1.3% smaller, and its gap on the k-mesh is 1.04 eV. In our tests on other crystals, without a U, PBEsol's electronic permittivity was typically 10% above measurement, and more at narrow gaps.", "Electronic permittivity ε∞, with the ions held: 9.35. Well below the gap and above the vibrations, the mean gives a refractive index of 3.058.", "Born charges in e, as means over directions: Cd +2.18, Cr +1.90 (principal values +1.17, +1.17 and +3.38), S −1.50.", "Static permittivity, with the ions free and the cell held: 11.6. Of the 2.28 that the ions add to the mean, 1.20 comes from the vibration at 335 cm⁻¹ (kinetic energy 54% Cr and 46% S), 0.67 from that at 101 cm⁻¹ (52% Cd, 25% S and 23% Cr) and 0.25 from that at 371 cm⁻¹ (64% S and 35% Cr). The polar vibrations' mean frequency, weighted by what each adds and taken over inverse squares, is 168 cm⁻¹.", "Optical vibrations at Γ, without the longitudinal shift, in cm⁻¹: 95 (×3), 101* (×3), 123 (×3), 201 (×2), 234 (×3), 240* (×3), 251 (×2), 268 (×3), 301, 305 (×2), 312 (×3), 333 (×3), 335* (×3), 371* (×3), 374, 374. Those marked * are infrared-active. The lowest one's kinetic energy is 92% Cd, and the highest one's 100% S. With the field that a long polar wave brings, the highest frequency in any direction is 380 cm⁻¹, and that vibration's kinetic energy is 62% S and 36% Cr."]}, "run_times": {"this_calculation": ["Our DFT code, PBEsol+U single point, 2 runs (14 atoms, spin-polarised): 8 s (4×4×4 k-mesh) and 11 s (5×5×5 k-mesh) on 4 vCPUs (AMD EPYC).", "Our DFT code, PBEsol+U relaxation (14 atoms, 4×4×4 k-mesh, spin-polarised, 4 steps): 21 s on 4 vCPUs (AMD EPYC).", "Our DFT code, PBEsol+U single point with band energies, 3 runs (14 atoms, 5×5×5 k-mesh, spin-polarised): from 11 s (bands at 6 k-points) to 16 s (bands at 21 k-points) on 4 vCPUs (AMD EPYC), summing to 39 s.", "Our DFT code, PBEsol+U DFPT Γ-point phonons, permittivity and Born charges with their ground state (14 atoms, 5×5×5 k-mesh, 8×8×8 k-mesh for the field's response in a reduced basis, spin-polarised): 7.3 min on 16 vCPUs (Intel Xeon).", "Together these used 2.0 vCPU-hours."]}}